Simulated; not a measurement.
{"material": "Ce(111) on K-ended KMgF₃(001) (cubic perovskite structure)", "family": "metal films on oxides and halides", "design": {"metal": "Ce(111)", "substrate": "KMgF3(001):K"}, "interface": "Ce(111) on K-ended KMgF₃(001) (cubic perovskite structure)", "metal_structure": "fcc", "model": "A clean film on a clean face, at 0 K. It is strained to a common cell with at least six of its atoms to a layer, and never to a smaller one or a multiple of that, even where the two lattices match, so it usually meets the face at many different sites. The work of adhesion is the work to part them, or twice the metal's surface energy if that is less. The contact angle follows from it by the Young–Dupré equation.", "method": "r²SCAN+rVV10 with PAW at 450 eV, in the DFT code. The learned potential PET-MAD searched for the face's reconstruction and the film's placing, and DFT relaxed the lowest that it found, with the ceramic's lower half held and the film's outer layers rigid. There is no dipole correction. Each material's crystal and surface energy, and an insulator's band edges, were calculated once beforehand, and aren't among this design's timed runs.", "check_against_measurements": {"summary": "The work of adhesion was compared with published wetting, mostly read at second hand (Harding 1970, Ogino 1973, Li 1992, Gladkikh 2015, and others). Nearly all is of liquid drops, whose works were divided by 0.78, the median ratio of the liquids' measured tensions to the calculated surface energies. On 46 pairs, changes were 0.73 J/m² off, against 0.84 for predicting none, but changes of substrate alone were no better than predicting none, and Fe, Co and Ni on silica came out about 1 J/m² too low. So the least change is supported only for a change of metal. A single contact angle, fitted to all pairs, does better, at 0.60. Pairs that reacted in the laboratory were left out, though some are allowed here, such as Ti on MgO. The angle was not scored, and the height and the barrier are unchecked. Three pairs that were found later, on Y₂O₃ and BaTiO₃, were missed by 0.4 to 0.6 J/m², and leave those figures nearly as they are. Only 16 of the listed crystals were compared, so the rest are unchecked, as are films of Sb, Bi and compounds.", "properties": {"work of adhesion": {"bar": "missed, with an error in a change of 0.73 J/m² where at most 0.45 was allowed, and 73% of signs right where 80% were needed", "least_change_taken_as_resolved": "0.8 J/m²"}}, "failed": {"a work of adhesion's change between two substrates": "an error in a change of 0.68 J/m², against a bar of 0.45 and 0.60 for predicting no change"}}, "warnings": ["This face's ending names its highest atoms, or an ionic crystal's highest cation, which needn't make up its whole outer plane."], "caution": "Some of these results are doubtful; see the notes after them.", "work_of_adhesion_J_per_m2": 0.45, "work_to_part_J_per_m2": 0.45, "work_to_part_before_sides_relax_J_per_m2": 0.78, "work_to_part_by_PET_MAD_J_per_m2": 0.61, "given_back_as_sides_relax_J_per_m2": {"film": 0.3, "ceramic": 0.03}, "contact_angle_degrees": 133, "metal_surface_energy_J_per_m2": 1.44, "ceramic_surface_energy_mean_of_both_faces_J_per_m2": 0.71, "in_the_top_angstrom_of_a_cell_of_the_bare_face": "1 F and 1 K", "area_angstrom2": 78.5, "film_principal_strains": [-0.0099, -0.0472], "angle_as_laid_between_film_shortest_in_plane_bond_and_face_shortest_repeat_degrees": 15.9, "k_mesh": [5, 2, 1], "electron_barrier_with_HSE06_edges_eV": 2.51, "ceramic_HSE06_gap_on_its_mesh_eV": 9.72, "barrier_range_over_the_middle_atoms_eV": 0.08, "barrier_definition": "The bulk's HSE06 conduction edge, lined up on the electrostatic potential at the slab's middle atoms, less the slab's r²SCAN+rVV10 Fermi level. The range is the span of those atoms' line-ups. That span is between single sites of a thin, relaxed slab, and isn't the mean's error. In 173 test designs the innermost atoms alone moved the mean by at most about 0.25 eV.", "bulk_HSE06_and_r2SCAN_edges_seconds_on_16_CPUs": 21, "crystals": ["KMgF₃ is indexed in Pm-3m, with a = 3.962 Å, as DFT relaxed it. It started from the Crystallography Open Database's entry 9006966, which PET-MAD relaxed first."], "structure_relaxed_by_PET_MAD": {"cell_angstrom": [[3.962, 3.962, 0.0], [-11.886, 7.924, 0.0], [0.0, 0.0, 32.597]], "elements": ["K", "K", "K", "K", "K", "F", "F", "F", "F", "F", "Mg", "Mg", "Mg", "Mg", "Mg", "F", "F", "F", "F", "F", "F", "F", "F", "F", "F", "K", "K", "K", "K", "K", "F", "F", "F", "F", "F", "Mg", "Mg", "Mg", "Mg", "Mg", "F", "F", "F", "F", "F", "F", "F", "F", "F", "F", "K", "K", "K", "K", "K", "F", "F", "F", "F", "F", "Mg", "Mg", "Mg", "Mg", "Mg", "F", "F", "F", "F", "F", "F", "F", "F", "F", "F", "Ce", "Ce", "Ce", "Ce", "Ce", "Ce", "Ce", "Ce", "Ce", "Ce", "Ce", "Ce", "Ce", "Ce", "Ce", "Ce", "Ce", "Ce", "Ce", "Ce", "Ce", "Ce", "Ce", "Ce", "Ce", "Ce", "Ce", "Ce", "Ce", "Ce", "Ce", "Ce", "Ce", "Ce", "Ce", "Ce"], "positions_angstrom": [[-7.905, 7.934, 15.353], [-3.958, 3.982, 15.35], [-3.966, 7.928, 15.281], [-11.844, 7.918, 15.394], [-0.013, 4.007, 15.393], [-5.951, 5.934, 15.6], [-1.971, 2.004, 15.59], [-2.034, 6.029, 15.554], [-5.856, 9.853, 15.554], [2.001, 1.999, 15.591], [-5.941, 5.95, 13.49], [-1.969, 1.993, 13.526], [-1.978, 5.959, 13.498], [-5.931, 9.916, 13.498], [1.989, 2.0, 13.527], [-7.912, 5.955, 13.525], [0.006, 5.959, 13.568], [-3.964, 5.949, 13.529], [-7.91, 9.921, 13.571], [0.011, 1.997, 13.582], [-5.941, 7.926, 13.531], [-1.972, 3.978, 13.57], [-1.976, 7.939, 13.525], [-9.893, 7.935, 13.572], [1.992, 3.977, 13.582], [-7.924, 7.929, 11.435], [-3.957, 3.962, 11.436], [-3.96, 7.925, 11.422], [0.002, 0.006, 11.445], [0.006, 3.963, 11.446], [-5.941, 5.948, 11.534], [-1.976, 1.985, 11.557], [-1.974, 5.941, 11.542], [-5.947, 9.915, 11.542], [1.985, 1.987, 11.558], [-5.943, 5.943, 9.528], [-1.981, 1.981, 9.528], [-1.981, 5.943, 9.528], [-5.943, 9.905, 9.528], [1.981, 1.981, 9.528], [-7.924, 5.943, 9.528], [0.0, 5.943, 9.528], [-3.962, 5.943, 9.528], [-7.924, 9.905, 9.528], [0.0, 1.981, 9.528], [-5.943, 7.924, 9.528], [-1.981, 3.962, 9.528], [-5.943, 3.962, 9.528], [-9.905, 7.924, 9.528], [1.981, 3.962, 9.528], [-7.924, 7.924, 7.5], [-3.962, 3.962, 7.5], [-3.962, 7.924, 7.5], [0.0, 0.0, 7.5], [0.0, 3.962, 7.5], [-5.943, 5.943, 7.549], [-1.981, 1.981, 7.549], [-1.981, 5.943, 7.549], [-5.943, 9.905, 7.549], [-9.905, 9.905, 7.549], [-5.943, 5.943, 5.614], [-1.981, 1.981, 5.614], [-1.981, 5.943, 5.614], [-5.943, 9.905, 5.614], [-9.905, 9.905, 5.614], [-7.924, 5.943, 5.5], [0.0, 5.943, 5.5], [-3.962, 5.943, 5.5], [-7.924, 9.905, 5.5], [0.0, 1.981, 5.5], [-5.943, 7.924, 5.5], [-1.981, 3.962, 5.5], [-5.943, 3.962, 5.5], [-9.905, 7.924, 5.5], [1.981, 3.962, 5.5], [-5.898, 13.847, 18.149], [-7.118, 11.726, 19.279], [-12.068, 12.704, 19.286], [-9.946, 13.917, 18.148], [-14.107, 14.15, 18.09], [-11.453, 16.025, 19.219], [-17.558, 17.608, 18.097], [-13.926, 17.768, 18.166], [-15.686, 20.261, 19.229], [-9.421, 11.526, 21.409], [-6.251, 12.304, 21.838], [-11.517, 13.603, 21.842], [-8.325, 14.391, 21.408], [-13.839, 15.884, 21.405], [-10.65, 16.718, 21.808], [-15.859, 17.904, 21.401], [-16.677, 15.046, 21.06], [-19.002, 17.151, 21.814], [-7.936, 12.799, 24.43], [-8.816, 9.717, 24.43], [-10.137, 15.0, 24.43], [-11.017, 11.918, 24.43], [-12.338, 17.201, 24.43], [-13.218, 14.12, 24.43], [-14.539, 19.402, 24.43], [-15.42, 16.321, 24.43], [-17.621, 18.522, 24.43], [-6.615, 14.12, 27.097], [-7.495, 11.038, 27.097], [-12.778, 12.358, 27.097], [-9.696, 13.239, 27.097], [-14.979, 14.56, 27.097], [-11.898, 15.44, 27.097], [-17.18, 16.761, 27.097], [-14.099, 17.641, 27.097], [-16.3, 19.842, 27.097]]}, "structure_relaxed_by_DFT": {"cell_angstrom": [[3.962, 3.962, 0.0], [-11.886, 7.924, 0.0], [0.0, 0.0, 32.597]], "elements": ["K", "K", "K", "K", "K", "F", "F", "F", "F", "F", "Mg", "Mg", "Mg", "Mg", "Mg", "F", "F", "F", "F", "F", "F", "F", "F", "F", "F", "K", "K", "K", "K", "K", "F", "F", "F", "F", "F", "Mg", "Mg", "Mg", "Mg", "Mg", "F", "F", "F", "F", "F", "F", "F", "F", "F", "F", "K", "K", "K", "K", "K", "F", "F", "F", "F", "F", "Mg", "Mg", "Mg", "Mg", "Mg", "F", "F", "F", "F", "F", "F", "F", "F", "F", "F", "Ce", "Ce", "Ce", "Ce", "Ce", "Ce", "Ce", "Ce", "Ce", "Ce", "Ce", "Ce", "Ce", "Ce", "Ce", "Ce", "Ce", "Ce", "Ce", "Ce", "Ce", "Ce", "Ce", "Ce", "Ce", "Ce", "Ce", "Ce", "Ce", "Ce", "Ce", "Ce", "Ce", "Ce", "Ce", "Ce"], "positions_angstrom": [[-7.91, 7.922, 15.342], [-3.964, 3.977, 15.339], [-3.989, 7.898, 15.315], [-11.851, 7.907, 15.344], [-0.019, 3.998, 15.344], [-5.968, 5.911, 15.537], [-1.967, 1.999, 15.527], [-2.023, 6.012, 15.499], [-5.877, 9.864, 15.503], [1.997, 1.999, 15.526], [-5.951, 5.935, 13.504], [-1.974, 1.988, 13.508], [-1.986, 5.953, 13.497], [-5.934, 9.901, 13.499], [1.988, 1.988, 13.51], [-7.922, 5.936, 13.466], [0.002, 5.951, 13.489], [-3.971, 5.941, 13.474], [-7.916, 9.908, 13.49], [0.007, 1.988, 13.494], [-5.946, 7.916, 13.477], [-1.979, 3.971, 13.489], [-1.989, 7.926, 13.463], [-9.897, 7.927, 13.49], [1.988, 3.97, 13.493], [-7.923, 7.924, 11.483], [-3.963, 3.964, 11.482], [-3.964, 7.922, 11.476], [0.003, 0.003, 11.487], [0.003, 3.965, 11.486], [-5.943, 5.944, 11.512], [-1.977, 1.984, 11.519], [-1.979, 5.94, 11.513], [-5.946, 9.907, 11.514], [1.984, 1.985, 11.519], [-5.943, 5.943, 9.528], [-1.981, 1.981, 9.528], [-1.981, 5.943, 9.528], [-5.943, 9.905, 9.528], [1.981, 1.981, 9.528], [-7.924, 5.943, 9.528], [0.0, 5.943, 9.528], [-3.962, 5.943, 9.528], [-7.924, 9.905, 9.528], [0.0, 1.981, 9.528], [-5.943, 7.924, 9.528], [-1.981, 3.962, 9.528], [-5.943, 3.962, 9.528], [-9.905, 7.924, 9.528], [1.981, 3.962, 9.528], [-7.924, 7.924, 7.5], [-3.962, 3.962, 7.5], [-3.962, 7.924, 7.5], [0.0, 0.0, 7.5], [0.0, 3.962, 7.5], [-5.943, 5.943, 7.549], [-1.981, 1.981, 7.549], [-1.981, 5.943, 7.549], [-5.943, 9.905, 7.549], [-9.905, 9.905, 7.549], [-5.943, 5.943, 5.614], [-1.981, 1.981, 5.614], [-1.981, 5.943, 5.614], [-5.943, 9.905, 5.614], [-9.905, 9.905, 5.614], [-7.924, 5.943, 5.5], [0.0, 5.943, 5.5], [-3.962, 5.943, 5.5], [-7.924, 9.905, 5.5], [0.0, 1.981, 5.5], [-5.943, 7.924, 5.5], [-1.981, 3.962, 5.5], [-5.943, 3.962, 5.5], [-9.905, 7.924, 5.5], [1.981, 3.962, 5.5], [-5.949, 13.849, 18.116], [-7.252, 11.834, 19.252], [-11.956, 12.573, 19.251], [-9.935, 13.859, 18.11], [-14.005, 14.047, 18.138], [-11.586, 16.147, 19.227], [-17.664, 17.7, 18.14], [-13.997, 17.661, 18.244], [-15.587, 20.155, 19.24], [-9.359, 11.459, 21.51], [-6.264, 12.323, 21.699], [-11.49, 13.564, 21.695], [-8.384, 14.431, 21.503], [-13.833, 15.889, 21.544], [-10.645, 16.798, 21.717], [-15.838, 17.893, 21.534], [-16.673, 15.053, 20.936], [-18.901, 17.113, 21.725], [-7.95, 12.777, 24.34], [-8.83, 9.695, 24.34], [-10.151, 14.978, 24.34], [-11.031, 11.896, 24.34], [-12.352, 17.179, 24.34], [-13.233, 14.098, 24.34], [-14.553, 19.38, 24.34], [-15.434, 16.299, 24.34], [-17.635, 18.5, 24.34], [-6.629, 14.098, 27.008], [-7.51, 11.016, 27.008], [-12.792, 12.337, 27.008], [-9.711, 13.217, 27.008], [-14.994, 14.538, 27.008], [-11.912, 15.418, 27.008], [-17.195, 16.739, 27.008], [-14.113, 17.62, 27.008], [-16.314, 19.821, 27.008]]}, "notes_on_the_results": {"known_limit": "The work to part is the strained film's, while the metal's surface energy is the unstrained one. The contact angle, the cap on the work of adhesion and any interface energy therefore mix the two, and may be biased where the strain changes the film's area by over 5%, as it does in this cell. The size of that bias wasn't calculated. ", "warnings": ["The first layer's atoms have moved sideways against one another by 0.7 Å in rms, so that layer has turned or rearranged under the rest of the film, and the results are for that structure. In PET-MAD this placing takes 0.61 J/m² to part, against a median of 0.55 for all 16."]}, "run_times": ["search of a film's placings with PET-MAD (111 atoms): 102 s on 16 vCPUs (AMD EPYC).", "r²SCAN+rVV10 relaxation of a slab, 5 runs (36 to 111 atoms): 4,553 to 5,021 s each on 16 vCPUs (AMD EPYC).", "r²SCAN+rVV10 relaxation of a slab, 2 runs (75 atoms): 83 to 137 s each on 16 vCPUs (AMD EPYC, Intel Xeon).", "r²SCAN+rVV10 levels of a slab (111 atoms): 1,430 s on 16 vCPUs (AMD EPYC)."]}